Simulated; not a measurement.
{"formula": "Ba6AsP2", "space_group": "C2/m", "property": "phonon-limited electrical resistivity", "method": {"name": "An attempt at harmonic phonons and their coupling to each spin's electrons by linear response in PBEsol, without spin–orbit coupling", "program": "dft", "known_error": "It leaves out magnons and disorder of the spins, and in our tests it gave 0.24 to 0.79 times the measured resistivities of seven magnets that are ordered at 300 K, and Fe's current a polarisation of 21%, against 77% measured in a film (arXiv:2412.20531)."}, "notes": ["It's in PBEsol since we don't run r²SCAN's linear response on magnets."], "caution": "The crystal's structure or ground state is in some doubt; see the notes after the results.", "structure": {"cell": {"a": 20.663, "b": 4.704, "c": 9.394, "beta": 104.21}, "sites": [["Ba", "4i", 0.1611, 0, 0.1055], ["Ba", "4i", 0.1749, 0, 0.5693], ["Ba", "4i", 0.4918, 0, 0.7605], ["As", "2a", 0, 0, 0], ["P", "4i", 0.3334, 0, 0.6624]], "relaxed_in": "r²SCAN+rVV10", "starting_structure": "a calculated one from the Alexandria database"}, "values": {"resistivity_300K_microohm_cm": null}, "ground_state": {"method": "r²SCAN+rVV10", "program": "dft", "energy_above_hull_meV_per_atom": 30, "magnetic_order": "ferromagnetic"}, "notes_on_the_results": {"notes": ["No value is given. PBEsol loses its moments, so the response would be of another state than the ground state's. Either state may be the real one.", "The remaining notes are on the crystal's structure and ground state.", "DFT often gives a metal weak moments that the real one lacks, so this one's may not be real.", "A distortion to a lower symmetry shifts atoms by up to 0.06 Å, which is averaged out in the structure that is given.", "The ground state's bands, in r²SCAN+rVV10, touch or overlap only slightly, and that functional can close a real gap."]}, "run_times": {"this_property": ["PBEsol single point (9 atoms, 24 k-points, spin-polarised): 21 s on 4 vCPUs (Intel Xeon).", "PBEsol relaxation, 3 runs (9 atoms): from 15 s (240 k-points, 2 steps) to 40 s (240 k-points, spin-polarised, 2 steps) on 16 vCPUs (Intel Xeon), summing to 74 s.", "Together these used 21 vCPU-minutes."]}}